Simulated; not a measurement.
{"material": "amorphous La₀.₉Ti₀.₁O₁.₅₅ on SiGe", "family": "amorphous insulators on silicon, germanium and other cubic channels", "design": {"channel": "SiGe", "host": "La", "guest": "Ti", "share": 0.1, "nitrogen": 0}, "what": "one periodic stack of amorphous La₀.₉Ti₀.₁O₁.₅₅ and SiGe(001), with two interfaces", "formula": "La38Ti4Ge44O81Si44", "method": "A stack is periodic, with two abrupt interfaces on SiGe(001), and has no native oxide, interlayer, hydrogen or fixed charge. The insulator has just enough extra anions to take the electrons of the faces' cut bonds. The channel is an unstrained, ordered cell of eight atoms, and not a random alloy. The insulator was melted and quenched between the faces by the learned potential PET-MAD, with every mass set to 25 u, under restraints that keep the channel whole, its back bonds free of anions, the anions apart and the film unpolarised. Then r²SCAN relaxed it for up to about eight steps at one k-point, with the channel's inner planes held, and lined up the two sides by the potentials at their atoms. The insulator's edges are medians over 6 cells of the glass alone, which PET-MAD quenched and r²SCAN relaxed. They are from PBE0 with 1/ε∞ of exact exchange, in one snapshot of PET-MAD's zero-point and 300 K vibrations. The channel's edges are HSE06's at r²SCAN's lattice, with the valence edge raised as spin–orbit coupling raises r²SCAN's. The code is our DFT code, but for the channel's lattice and spin–orbit shift and the glass's ε∞, which are VASP's.", "check_against_measurements": {"summary": "This method failed its check, against internal photoemission from one group on 12 channels and photoemission from seven groups on silicon. Between channels, a change in the insulator's conduction edge over the channel's valence edge was 0.68 eV off (root mean square), where 0.5 was allowed and predicting no change gives 0.70. A change of insulator was 0.69 eV off for electrons, against 0.64, and 0.87 for holes, against 0.92. Without silica, both were about twice as far off as predicting no change. Against internal photoemission, the conduction edges of insulators other than silica lay 0.5 eV too low on silicon, on average, and 0.5 eV too high on germanium. Barriers for holes were 0.7 eV too high on average, and Al₂O₃'s and HfO₂'s on silicon 0.9 to 2.3 eV too high. Nine of the alloy channels weren't compared, SiGe among them. The channel's gap, which the barrier for electrons subtracts, is unchecked, as are the density, the permittivity and the bonds.", "properties": {}}, "caveats": ["The potential feels no long-range field, and it sets where the ions near the interface end up, and so the interface's dipole. Melting eight pairs again in r²SCAN moved their mean barriers by up to 0.7 eV, and the standard errors leave that out.", "A stack has a gap if r²SCAN gives it over 0.3 eV at its one k-point. The others are averaged in, and the mean is unsound if they are the majority.", "By our own rule, a cell is partly crystallised if its cations' strongest Bragg peak is over half a perfect crystal's. Glassy ones have 0.15 to 0.4 of it, and some lie between.", "The hybrid's gaps of these glasses can miss those of real films by about 2 eV either way. Silica's is 9.9 eV against a measured 8.9 (Afanas'ev and Stesmans, 2000)."], "this_stack": {"electron_barrier_ev": 3.105, "hole_barrier_ev": 1.129, "r2scan_gap_at_one_k_point_ev": 0.341}, "mean_of_all_stacks": {"electron_barrier_ev": 2.375, "hole_barrier_ev": 1.857, "percent_with_a_gap": 90.0}, "partly_crystallised": false, "strongest_bragg_peak_of_the_cations": 0.453, "mean_atom_of_the_channel_faces": {"bonds_to_insulator_anions": 1.875, "bonds_to_insulator_cations": 0.0, "bonds_along_the_face": 0.125, "share_with_under_four_bonds": 0.0}, "largest_force_left_ev_angstrom": 0.421, "quench_ps": 13.8, "structure_from_learned_potential": {"lattice_angstrom": [[11.106, 0.0, 0.0], [0.0, 11.106, 0.0], [0.0, 0.0, 31.908]], "sites_fractional": [["Si", 0.0257, 0.0191, 0.4316], ["Ge", 0.2422, 0.2344, 0.4308], ["Si", 0.9856, 0.4604, 0.4421], ["Ge", 0.2507, 0.777, 0.4362], ["Si", 0.4747, 0.9862, 0.4393], ["Ge", 0.7573, 0.2708, 0.4253], ["Si", 0.5541, 0.5428, 0.4347], ["Ge", 0.7082, 0.7112, 0.4332], ["Si", 0.117, 0.3723, 0.3916], ["Ge", 0.388, 0.1239, 0.3898], ["Si", 0.1208, 0.8792, 0.3871], ["Ge", 0.3802, 0.6273, 0.398], ["Si", 0.62, 0.3917, 0.3869], ["Ge", 0.883, 0.1257, 0.3893], ["Si", 0.6146, 0.8746, 0.3951], ["Ge", 0.8863, 0.6219, 0.3975], ["Si", 0.004, 0.2503, 0.3462], ["Ge", 0.2513, 0.004, 0.3467], ["Si", 0.0003, 0.7466, 0.3489], ["Ge", 0.2486, 0.5026, 0.3515], ["Si", 0.5052, 0.2537, 0.3473], ["Ge", 0.7443, 0.9976, 0.3502], ["Si", 0.4997, 0.7498, 0.3495], ["Ge", 0.7574, 0.509, 0.3474], ["Si", 0.1223, 0.125, 0.3046], ["Ge", 0.3778, 0.375, 0.3046], ["Si", 0.1223, 0.625, 0.3046], ["Ge", 0.3778, 0.875, 0.3046], ["Si", 0.6223, 0.125, 0.3046], ["Ge", 0.8778, 0.375, 0.3046], ["Si", 0.6223, 0.625, 0.3046], ["Ge", 0.8778, 0.875, 0.3046], ["Si", 0.0027, 0.0, 0.261], ["Ge", 0.2472, 0.25, 0.261], ["Si", 0.0027, 0.5, 0.261], ["Ge", 0.2472, 0.75, 0.261], ["Si", 0.5027, 0.0, 0.261], ["Ge", 0.7472, 0.25, 0.261], ["Si", 0.5027, 0.5, 0.261], ["Ge", 0.7472, 0.75, 0.261], ["Si", 0.1223, 0.375, 0.2175], ["Ge", 0.3778, 0.125, 0.2175], ["Si", 0.1223, 0.875, 0.2175], ["Ge", 0.3778, 0.625, 0.2175], ["Si", 0.6223, 0.375, 0.2175], ["Ge", 0.8778, 0.125, 0.2175], ["Si", 0.6223, 0.875, 0.2175], ["Ge", 0.8778, 0.625, 0.2175], ["Si", 0.0027, 0.25, 0.174], ["Ge", 0.2472, 0.0, 0.174], ["Si", 0.0027, 0.75, 0.174], ["Ge", 0.2472, 0.5, 0.174], ["Si", 0.5027, 0.25, 0.174], ["Ge", 0.7472, 0.0, 0.174], ["Si", 0.5027, 0.75, 0.174], ["Ge", 0.7472, 0.5, 0.174], ["Si", 0.1223, 0.125, 0.1305], ["Ge", 0.3778, 0.375, 0.1305], ["Si", 0.1223, 0.625, 0.1305], ["Ge", 0.3778, 0.875, 0.1305], ["Si", 0.6223, 0.125, 0.1305], ["Ge", 0.8778, 0.375, 0.1305], ["Si", 0.6223, 0.625, 0.1305], ["Ge", 0.8778, 0.875, 0.1305], ["Si", 0.0053, 0.998, 0.0862], ["Ge", 0.2488, 0.2481, 0.0838], ["Si", 0.0043, 0.5002, 0.0884], ["Ge", 0.2491, 0.7493, 0.087], ["Si", 0.4974, 0.0068, 0.0856], ["Ge", 0.7515, 0.2439, 0.0873], ["Si", 0.5049, 0.4992, 0.0867], ["Ge", 0.7468, 0.7492, 0.0863], ["Si", 0.1182, 0.3776, 0.0433], ["Ge", 0.381, 0.132, 0.0352], ["Si", 0.1235, 0.873, 0.0426], ["Ge", 0.3891, 0.6324, 0.0437], ["Si", 0.6273, 0.3715, 0.0454], ["Ge", 0.8844, 0.122, 0.0418], ["Si", 0.6159, 0.8755, 0.0448], ["Ge", 0.89, 0.6304, 0.0448], ["Si", 0.9847, 0.2675, 0.9989], ["Ge", 0.2553, 0.9793, 0.9939], ["Si", 0.0228, 0.7358, 0.9979], ["Ge", 0.2382, 0.524, 0.0045], ["Si", 0.541, 0.2402, 0.9961], ["Ge", 0.7349, 0.0031, 0.0005], ["Si", 0.4829, 0.7775, 0.9984], ["Ge", 0.7757, 0.4818, 0.0065], ["O", 0.9763, 0.9666, 0.4747], ["O", 0.1776, 0.2617, 0.6084], ["O", 0.848, 0.278, 0.7838], ["O", 0.724, 0.8478, 0.5917], ["O", 0.3732, 0.1714, 0.8967], ["O", 0.9207, 0.2631, 0.5925], ["La", 0.0372, 0.4044, 0.6374], ["O", 0.3667, 0.8592, 0.9837], ["O", 0.7325, 0.6433, 0.8698], ["O", 0.1387, 0.3955, 0.79], ["La", 0.9986, 0.2602, 0.8346], ["O", 0.6251, 0.5768, 0.5844], ["La", 0.2462, 0.574, 0.8207], ["O", 0.192, 0.3535, 0.8736], ["O", 0.1066, 0.0771, 0.8716], ["La", 0.7577, 0.3561, 0.9089], ["La", 0.9259, 0.6345, 0.8427], ["O", 0.3599, 0.8979, 0.4493], ["La", 0.9636, 0.0177, 0.9184], ["La", 0.3765, 0.2003, 0.6144], ["La", 0.5693, 0.0568, 0.7029], ["O", 0.9148, 0.8456, 0.6468], ["O", 0.4681, 0.2049, 0.7652], ["O", 0.7199, 0.3469, 0.5435], ["Ti", 0.3685, 0.8998, 0.61], ["O", 0.0494, 0.4726, 0.4863], ["O", 0.4988, 0.3601, 0.6376], ["O", 0.0957, 0.1544, 0.5349], ["O", 0.816, 0.4383, 0.648], ["La", 0.7111, 0.2835, 0.6201], ["O", 0.1783, 0.7757, 0.484], ["O", 0.3856, 0.159, 0.6854], ["O", 0.3039, 0.2815, 0.4785], ["O", 0.1179, 0.6127, 0.8825], ["O", 0.1363, 0.618, 0.7487], ["O", 0.777, 0.0839, 0.6473], ["La", 0.4017, 0.3907, 0.897], ["O", 0.896, 0.6518, 0.5657], ["La", 0.0863, 0.4443, 0.9221], ["La", 0.1853, 0.367, 0.5399], ["O", 0.0403, 0.2156, 0.9566], ["O", 0.8059, 0.0358, 0.5441], ["O", 0.9173, 0.8714, 0.8608], ["La", 0.1993, 0.9751, 0.5143], ["O", 0.4018, 0.9328, 0.8941], ["La", 0.2934, 0.2419, 0.8001], ["O", 0.2488, 0.0043, 0.6245], ["O", 0.1965, 0.9806, 0.9415], ["O", 0.0006, 0.3711, 0.7115], ["La", 0.2251, 0.0141, 0.7019], ["La", 0.477, 0.374, 0.7102], ["O", 0.5444, 0.7356, 0.9555], ["La", 0.6441, 0.2353, 0.7999], ["Ti", 0.1224, 0.454, 0.7376], ["La", 0.8889, 0.8437, 0.5315], ["O", 0.1399, 0.1081, 0.4446], ["O", 0.2422, 0.7973, 0.8444], ["La", 0.5944, 0.7154, 0.7246], ["O", 0.6209, 0.0534, 0.8447], ["La", 0.0408, 0.0899, 0.607], ["O", 0.7441, 0.9562, 0.9462], ["O", 0.7362, 0.5333, 0.9561], ["La", 0.759, 0.9207, 0.8099], ["La", 0.7397, 0.5432, 0.5278], ["O", 0.7119, 0.0642, 0.7597], ["La", 0.2901, 0.7428, 0.9109], ["La", 0.5953, 0.9801, 0.5517], ["La", 0.9109, 0.1288, 0.7313], ["Ti", 0.2775, 0.0471, 0.8859], ["La", 0.1093, 0.7216, 0.6111], ["O", 0.4028, 0.6044, 0.8763], ["O", 0.4504, 0.8851, 0.7247], ["O", 0.3363, 0.7422, 0.6241], ["Ti", 0.7728, 0.9212, 0.6407], ["O", 0.2559, 0.4325, 0.708], ["O", 0.8527, 0.1756, 0.8849], ["O", 0.5031, 0.9792, 0.6254], ["O", 0.1259, 0.6366, 0.9818], ["O", 0.9497, 0.7917, 0.9592], ["O", 0.0856, 0.1345, 0.7788], ["La", 0.4295, 0.5387, 0.6071], ["O", 0.6155, 0.4742, 0.7626], ["O", 0.8992, 0.5977, 0.7769], ["O", 0.7026, 0.2069, 0.4709], ["O", 0.1809, 0.5248, 0.5935], ["O", 0.3984, 0.6656, 0.7791], ["O", 0.6669, 0.2756, 0.7019], ["O", 0.4736, 0.5879, 0.6828], ["O", 0.5555, 0.4944, 0.4823], ["O", 0.3833, 0.3707, 0.5575], ["O", 0.9307, 0.9189, 0.7623], ["O", 0.922, 0.4351, 0.8745], ["La", 0.5217, 0.2825, 0.5087], ["O", 0.0523, 0.1024, 0.6799], ["La", 0.7442, 0.7321, 0.9319], ["O", 0.0701, 0.8962, 0.5642], ["La", 0.9685, 0.7431, 0.7173], ["O", 0.5364, 0.2938, 0.9492], ["O", 0.617, 0.7786, 0.796], ["O", 0.6092, 0.3696, 0.8626], ["O", 0.8812, 0.3676, 0.9836], ["O", 0.2297, 0.883, 0.7598], ["La", 0.3006, 0.7022, 0.7105], ["La", 0.5662, 0.5705, 0.8243], ["La", 0.0967, 0.9378, 0.8111], ["O", 0.6301, 0.1238, 0.987], ["O", 0.2855, 0.4769, 0.9542], ["O", 0.6834, 0.8721, 0.6843], ["O", 0.3786, 0.9182, 0.554], ["O", 0.2996, 0.0457, 0.8282], ["O", 0.8647, 0.3765, 0.4507], ["La", 0.8012, 0.4453, 0.7279], ["O", 0.0052, 0.6064, 0.6578], ["O", 0.1509, 0.8134, 0.6805], ["La", 0.7887, 0.6394, 0.6294], ["O", 0.5505, 0.1696, 0.5684], ["La", 0.408, 0.8738, 0.8014], ["La", 0.5615, 0.0628, 0.9089], ["La", 0.8783, 0.2093, 0.5209], ["O", 0.3903, 0.4141, 0.821], ["O", 0.7406, 0.7399, 0.4871], ["O", 0.5129, 0.0496, 0.4821], ["O", 0.7771, 0.6452, 0.7026]]}, "structure_after_r2scan": {"lattice_angstrom": [[11.106, 0.0, 0.0], [0.0, 11.106, 0.0], [0.0, 0.0, 31.908]], "sites_fractional": [["Si", 0.0188, 0.0158, 0.4322], ["Ge", 0.2361, 0.2316, 0.4327], ["Si", 0.9839, 0.4582, 0.4425], ["Ge", 0.2498, 0.7758, 0.4357], ["Si", 0.4719, 0.9858, 0.439], ["Ge", 0.754, 0.2698, 0.4263], ["Si", 0.5504, 0.542, 0.4337], ["Ge", 0.7037, 0.7112, 0.4338], ["Si", 0.117, 0.3718, 0.3915], ["Ge", 0.3838, 0.1254, 0.3895], ["Si", 0.1179, 0.8778, 0.3867], ["Ge", 0.3777, 0.6261, 0.3965], ["Si", 0.6195, 0.3902, 0.3863], ["Ge", 0.8785, 0.1246, 0.3892], ["Si", 0.6148, 0.8758, 0.3944], ["Ge", 0.8841, 0.6226, 0.3982], ["Si", 0.0026, 0.2486, 0.3471], ["Ge", 0.2494, 0.0023, 0.3473], ["Si", 0.9987, 0.7449, 0.3489], ["Ge", 0.2475, 0.5011, 0.3509], ["Si", 0.504, 0.2529, 0.3474], ["Ge", 0.7433, 0.9966, 0.3496], ["Si", 0.4988, 0.7504, 0.3497], ["Ge", 0.7574, 0.5086, 0.3479], ["Si", 0.1223, 0.125, 0.3046], ["Ge", 0.3778, 0.375, 0.3046], ["Si", 0.1223, 0.625, 0.3046], ["Ge", 0.3778, 0.875, 0.3046], ["Si", 0.6223, 0.125, 0.3046], ["Ge", 0.8778, 0.375, 0.3046], ["Si", 0.6223, 0.625, 0.3046], ["Ge", 0.8778, 0.875, 0.3046], ["Si", 0.0027, 0.0, 0.261], ["Ge", 0.2472, 0.25, 0.261], ["Si", 0.0027, 0.5, 0.261], ["Ge", 0.2472, 0.75, 0.261], ["Si", 0.5027, 0.0, 0.261], ["Ge", 0.7472, 0.25, 0.261], ["Si", 0.5027, 0.5, 0.261], ["Ge", 0.7472, 0.75, 0.261], ["Si", 0.1223, 0.375, 0.2175], ["Ge", 0.3778, 0.125, 0.2175], ["Si", 0.1223, 0.875, 0.2175], ["Ge", 0.3778, 0.625, 0.2175], ["Si", 0.6223, 0.375, 0.2175], ["Ge", 0.8778, 0.125, 0.2175], ["Si", 0.6223, 0.875, 0.2175], ["Ge", 0.8778, 0.625, 0.2175], ["Si", 0.0027, 0.25, 0.174], ["Ge", 0.2472, 0.0, 0.174], ["Si", 0.0027, 0.75, 0.174], ["Ge", 0.2472, 0.5, 0.174], ["Si", 0.5027, 0.25, 0.174], ["Ge", 0.7472, 0.0, 0.174], ["Si", 0.5027, 0.75, 0.174], ["Ge", 0.7472, 0.5, 0.174], ["Si", 0.1223, 0.125, 0.1305], ["Ge", 0.3778, 0.375, 0.1305], ["Si", 0.1223, 0.625, 0.1305], ["Ge", 0.3778, 0.875, 0.1305], ["Si", 0.6223, 0.125, 0.1305], ["Ge", 0.8778, 0.375, 0.1305], ["Si", 0.6223, 0.625, 0.1305], ["Ge", 0.8778, 0.875, 0.1305], ["Si", 0.0033, 0.9985, 0.0873], ["Ge", 0.2474, 0.2492, 0.0847], ["Si", 0.0033, 0.5009, 0.0895], ["Ge", 0.2515, 0.7483, 0.0868], ["Si", 0.4936, 0.01, 0.0861], ["Ge", 0.7498, 0.2452, 0.0889], ["Si", 0.5032, 0.5008, 0.0872], ["Ge", 0.7461, 0.7501, 0.0872], ["Si", 0.1158, 0.3774, 0.0445], ["Ge", 0.3765, 0.1357, 0.035], ["Si", 0.1224, 0.8733, 0.0447], ["Ge", 0.3912, 0.6318, 0.0416], ["Si", 0.6268, 0.3727, 0.0473], ["Ge", 0.8787, 0.1212, 0.044], ["Si", 0.6126, 0.8766, 0.047], ["Ge", 0.8888, 0.6307, 0.0466], ["Si", 0.9775, 0.2661, 0.0022], ["Ge", 0.2517, 0.9794, 0.9965], ["Si", 0.023, 0.7355, 0.0007], ["Ge", 0.2361, 0.5219, 0.0051], ["Si", 0.5383, 0.2459, 0.9977], ["Ge", 0.7257, 0.0086, 0.004], ["Si", 0.4848, 0.7854, 0.9975], ["Ge", 0.775, 0.4825, 0.0092], ["O", 0.9684, 0.9616, 0.4745], ["O", 0.1646, 0.2642, 0.6101], ["O", 0.8352, 0.2648, 0.7862], ["O", 0.6998, 0.8416, 0.5886], ["O", 0.3767, 0.1524, 0.9088], ["O", 0.9067, 0.2643, 0.5931], ["La", 0.0159, 0.4075, 0.637], ["O", 0.3626, 0.8606, 0.986], ["O", 0.7308, 0.5905, 0.8754], ["O", 0.1075, 0.4021, 0.7973], ["La", 0.9867, 0.2469, 0.8368], ["O", 0.6082, 0.5712, 0.5881], ["La", 0.2425, 0.5756, 0.8192], ["O", 0.1869, 0.3167, 0.8782], ["O", 0.0898, 0.0567, 0.8732], ["La", 0.7426, 0.37, 0.9088], ["La", 0.9241, 0.6143, 0.845], ["O", 0.3605, 0.8941, 0.446], ["La", 0.9511, 0.0198, 0.9231], ["La", 0.3634, 0.1985, 0.6165], ["La", 0.561, 0.0487, 0.7026], ["O", 0.9103, 0.8729, 0.6331], ["O", 0.4613, 0.1946, 0.7666], ["O", 0.7071, 0.3469, 0.5432], ["Ti", 0.3515, 0.8997, 0.6098], ["O", 0.0497, 0.4719, 0.4858], ["O", 0.4866, 0.356, 0.6409], ["O", 0.0836, 0.1561, 0.5344], ["O", 0.7993, 0.4377, 0.6502], ["La", 0.695, 0.2848, 0.6203], ["O", 0.1791, 0.7716, 0.4829], ["O", 0.3744, 0.148, 0.6866], ["O", 0.2957, 0.2723, 0.4805], ["O", 0.1148, 0.5964, 0.885], ["O", 0.1423, 0.608, 0.7439], ["O", 0.7387, 0.0829, 0.6482], ["La", 0.3918, 0.372, 0.897], ["O", 0.8742, 0.649, 0.5668], ["La", 0.0843, 0.4229, 0.9237], ["La", 0.176, 0.3666, 0.543], ["O", 0.0337, 0.2089, 0.961], ["O", 0.7989, 0.0387, 0.5493], ["O", 0.8692, 0.8364, 0.873], ["La", 0.1879, 0.9781, 0.5148], ["O", 0.3768, 0.9199, 0.8938], ["La", 0.2784, 0.2438, 0.7946], ["O", 0.2315, 0.0039, 0.6246], ["O", 0.1859, 0.985, 0.9462], ["O", 0.9955, 0.3757, 0.7109], ["La", 0.203, 0.0291, 0.7027], ["La", 0.4723, 0.3707, 0.7135], ["O", 0.5527, 0.7657, 0.9539], ["La", 0.6323, 0.2128, 0.803], ["Ti", 0.1133, 0.4438, 0.7425], ["La", 0.8748, 0.8441, 0.5364], ["O", 0.1335, 0.1052, 0.443], ["O", 0.225, 0.7876, 0.8431], ["La", 0.5894, 0.7032, 0.729], ["O", 0.5997, 0.0236, 0.8468], ["La", 0.0231, 0.0851, 0.6073], ["O", 0.7466, 0.9558, 0.9522], ["O", 0.7343, 0.541, 0.9608], ["La", 0.7535, 0.9037, 0.8127], ["La", 0.7203, 0.5477, 0.531], ["O", 0.7001, 0.046, 0.7617], ["La", 0.272, 0.7293, 0.911], ["La", 0.5792, 0.9799, 0.5524], ["La", 0.8901, 0.1188, 0.7327], ["Ti", 0.2668, 0.047, 0.889], ["La", 0.0977, 0.7275, 0.6127], ["O", 0.3924, 0.5967, 0.8786], ["O", 0.4597, 0.8791, 0.7297], ["O", 0.3222, 0.7439, 0.6265], ["Ti", 0.7567, 0.9231, 0.6361], ["O", 0.2548, 0.3799, 0.7283], ["O", 0.841, 0.1707, 0.8883], ["O", 0.4873, 0.9732, 0.6257], ["O", 0.1273, 0.6387, 0.9847], ["O", 0.9503, 0.7924, 0.9625], ["O", 0.0773, 0.1286, 0.7767], ["La", 0.4133, 0.5377, 0.6113], ["O", 0.6061, 0.4845, 0.7625], ["O", 0.9084, 0.5956, 0.7785], ["O", 0.6942, 0.2064, 0.4705], ["O", 0.1669, 0.5254, 0.5961], ["O", 0.3928, 0.6697, 0.7813], ["O", 0.6636, 0.2688, 0.7081], ["O", 0.4553, 0.5845, 0.6857], ["O", 0.5455, 0.494, 0.4809], ["O", 0.3735, 0.3727, 0.5589], ["O", 0.9243, 0.9075, 0.7657], ["O", 0.9241, 0.4193, 0.877], ["La", 0.5125, 0.285, 0.5111], ["O", 0.0267, 0.1061, 0.6796], ["La", 0.755, 0.733, 0.9283], ["O", 0.0658, 0.8925, 0.5613], ["La", 0.9621, 0.7316, 0.72], ["O", 0.535, 0.3156, 0.954], ["O", 0.614, 0.7621, 0.8026], ["O", 0.593, 0.3515, 0.8635], ["O", 0.8764, 0.3662, 0.9863], ["O", 0.2339, 0.8966, 0.7604], ["La", 0.2984, 0.7235, 0.7116], ["La", 0.557, 0.5598, 0.8278], ["La", 0.096, 0.9351, 0.8101], ["O", 0.62, 0.1253, 0.9877], ["O", 0.2803, 0.4736, 0.9552], ["O", 0.6869, 0.8517, 0.6803], ["O", 0.3651, 0.9181, 0.5535], ["O", 0.2922, 0.0553, 0.832], ["O", 0.8647, 0.3732, 0.4498], ["La", 0.7929, 0.4352, 0.7301], ["O", 0.9815, 0.6168, 0.656], ["O", 0.1338, 0.8187, 0.6834], ["La", 0.7696, 0.6431, 0.6331], ["O", 0.5363, 0.1698, 0.5696], ["La", 0.4083, 0.8778, 0.805], ["La", 0.5494, 0.0273, 0.9122], ["La", 0.8678, 0.2106, 0.5228], ["O", 0.3769, 0.4088, 0.822], ["O", 0.7307, 0.7405, 0.4872], ["O", 0.5067, 0.0489, 0.4818], ["O", 0.7721, 0.6357, 0.7071]]}, "definitions": "The barrier for holes is the channel's valence edge less the insulator's, and that for electrons is the insulator's conduction edge less the channel's. By our own rule, the glass's valence edge passes over one filled level for every 20 anions, which in oxides usually puts it 0.2 to 0.7 eV under the highest, and with nitrogen can put it further. Its conduction edge passes over up to as many empty levels that are spread over fewer than ten atoms.", "run_times": ["r²SCAN and HSE06 on the channel's crystal in our DFT code (8 atoms): 40 s on 16 vCPUs (AMD EPYC).", "melt, quench and vibrations of the glass with PET-MAD, 6 runs (92 atoms): 1,781 to 1,910 s each on 4 vCPUs (AMD EPYC).", "r²SCAN relaxation of the glass in our DFT code, 6 runs (92 atoms): 167 to 620 s each on 16 vCPUs (AMD EPYC).", "levels of the glass in our DFT code, once with HSE06 and twice with dielectric-dependent PBE0, 6 runs (92 atoms): 241 to 458 s each on 16 vCPUs (AMD EPYC, Intel Xeon).", "melt and quench of the insulator on the channel with PET-MAD, 10 runs (211 atoms): 438 to 1,113 s each on 16 vCPUs (AMD EPYC, Intel Xeon).", "r²SCAN relaxation of the stack in our DFT code, 10 runs (211 atoms): 295 to 968 s each on 16 vCPUs (Intel Xeon)."]}